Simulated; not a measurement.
{"formula": "Ba2TiNbO6", "space_group": "Fm-3m", "property": "surface energy and work function", "of": {"face": "(1 1 1)", "termination": "half a plane of Ti, with BaO3 at 1.17 Å beneath it as cut"}, "method": {"name": "r²SCAN on a slab", "program": "dft", "known_error": "In our r²SCAN tests, work functions were 0.2 eV too low on average and up to 0.7 (37 faces of 16 crystals), and five elements' mean surface energies within 21% of measurement; compounds' are untested."}, "notes": ["The surface stress is rough: in our test on one face of a metal, it went from 0.8 to 1.9 N/m with the mesh and the thickness.", "The cut leaves half of one plane on each side, and a face that ends in a whole plane can have very different values.", "The cut breaks 21.1 Ba–O (2.86 Å) and 10.6 Ti–O (2.02 Å) bonds per nm², for the two new faces together.", "The slab's atoms weren't shaken in DFT, so any distortion that orders the orbitals at the face may have been missed. In our tests with a U on six faces whose ions have a choice of orbitals, shaking lowered two surface energies, by 12 and 23%.", "The slab is bare and stoichiometric. A learned potential (PET-OMat) chose its cut and starting positions, from which r²SCAN relaxed it. A reconstruction may have been missed, and no other thickness was tried."], "caution": "Some of these results are doubtful; see the notes after them.", "values": {"surface_energy_J_per_m2": 1.49, "work_function_eV": 3.03, "tensile_surface_stress_averaged_over_directions_N_per_m": -1.6, "outer_atoms_move_out_from_slab_middle_A": {"Ti": -0.39}}, "structure": {"cell": {"a": 8.097}, "sites": [["Ba", "8c", 0.25, 0.25, 0.25], ["Ti", "4a", 0, 0, 0], ["Nb", "4b", 0.5, 0.5, 0.5], ["O", "24e", 0.2493, 0, 0]], "relaxed_in": "r²SCAN", "starting_structure": "a calculated one from the Alexandria database", "slab": {"atoms": 60, "thickness_A": 14.0, "surface_cell": {"a": 5.73, "b": 9.92, "gamma": 90.0}}}, "ground_state": {"method": "r²SCAN", "program": "dft", "energy_above_hull_meV_per_atom": 0, "magnetic_order": "none"}, "notes_on_the_results": {"notes": ["Those differ slightly, which adds to the error of any difference between the runs, and can by itself fail a check.", "In r²SCAN+U (U = 1.4 eV on Ti) the crystal is a metal. Here it's relaxed and cut without the U, which our slabs keep only for closed shells, or for magnets with a clear gap. The slab's d or f electrons may still have settled in other orbitals than the crystal's, which isn't checked directly."]}, "run_times": {"this_property": ["The learned potential PET-OMat, first guess at the structure, which DFT may not use (10 atoms): 9 s on 4 vCPUs (AMD EPYC).", "The learned potential PET-OMat, screening and relaxations of candidate slabs, 4 runs (at most 112 atoms): from 27 s (1 face) to 1.8 min (8 faces) on 16 vCPUs (Intel Xeon), summing to 3.6 min.", "r²SCAN relaxation in a fixed cell (30 atoms, 49 k-points, cell with vacuum, 5 steps): 2.6 min on 16 vCPUs (Intel Xeon).", "r²SCAN single point, 2 runs (30 atoms, 100 k-points, cell with vacuum): 41 s each on 16 vCPUs (AMD EPYC).", "r²SCAN single point, 2 runs (10 atoms): 51 s (1,700 k-points) and 2.5 min (1,610 k-points) on 4 vCPUs (AMD EPYC).", "r²SCAN single point, 3 runs: from 29 s (40 atoms, 70 k-points, cell with vacuum) to 65 s (60 atoms, 60 k-points, cell with vacuum) on 16 vCPUs (AMD EPYC), summing to 2.5 min.", "r²SCAN relaxation in a fixed cell, 3 runs (cell with vacuum): from 24 s (30 atoms, 49 k-points, 7 steps) to 57 s (60 atoms, 28 k-points, 7 steps) on 16 vCPUs (AMD EPYC), summing to 1.9 min.", "Together these used 3.4 vCPU-hours.", "These runs were for 4 cuts of its faces together."]}}